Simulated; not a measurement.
{"formula": "FeV5Te12", "space_group": "P2_1/m", "property": "band gap", "method": {"name": "HSE06, without phonons or spin–orbit coupling", "program": "dft", "known_error": "In our tests HSE06 left no gap in two magnets that are measured to have one of about 1 eV or more."}, "notes": ["The calculation keeps the crystal's symmetry, so it could miss a gap that needs orbitals or charges to order, or atoms to pair.", "The remaining notes are on the crystal's structure and ground state.", "r²SCAN+rVV10 can give a metal moments that are too large, or that the real one lacks, and can choose the wrong order."], "caution": "The crystal's structure or ground state is in some doubt; see the notes after the results.", "values": {"band_gap_eV": 0.0}, "structure": {"cell": {"a": 6.518, "b": 10.984, "c": 13.191, "beta": 97.43}, "sites": [["Fe", "2e", 0.2271, 0.25, 0.4979], ["V", "2e", 0.7147, 0.25, 0.0039], ["V", "4f", 0.2127, 0.59, 0.4998], ["V", "4f", 0.2848, 0.0769, 0.9975], ["Te", "2e", 0.1089, 0.25, 0.1093], ["Te", "2e", 0.3834, 0.25, 0.8646], ["Te", "2e", 0.5416, 0.25, 0.3848], ["Te", "2e", 0.9662, 0.25, 0.6359], ["Te", "4f", 0.0576, 0.0838, 0.367], ["Te", "4f", 0.1054, 0.5847, 0.1134], ["Te", "4f", 0.3858, 0.5831, 0.8599], ["Te", "4f", 0.4484, 0.0862, 0.609]], "relaxed_in": "r²SCAN+rVV10", "starting_structure": "a calculated one from the Alexandria database"}, "ground_state": {"method": "r²SCAN+rVV10", "program": "dft", "energy_above_hull_meV_per_atom": 94, "band_gap_eV": 0.0, "band_gap_with_spin_orbit_eV": 0.0, "magnetic_order": "ferromagnetic", "kind_of_order_is_decided_in_this_method": false}, "notes_on_the_results": {"notes": ["Neither spin has a gap at the Fermi level in HSE06.", "The remaining notes are on the crystal's structure and ground state.", "The crystal's relaxation began in space group C2/m with 18 atoms in the primitive cell, and didn't keep that symmetry.", "The magnetic order is undecided, since the lowest states are too close to rank with confidence."]}, "run_times": {"this_property": ["HSE06 single point with band energies, 2 runs (36 atoms, 6 k-points, bands at 12 k-points, spin-polarised): 5.5 to 6.6 min each on 32 vCPUs (Intel Xeon).", "PBEsol+U single point, 6 runs (36 atoms, 4 k-points, spin-polarised): 1.7 to 3.3 min each on 4 vCPUs (Intel Xeon), summing to 14 min.", "PBEsol+U search for the lowest filling of the orbitals (36 atoms, 4 k-points, spin-polarised, light settings): 38 min on 16 vCPUs (Intel Xeon).", "Together these used 18 vCPU-hours."]}}